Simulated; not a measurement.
{"formula": "SrRuIrGa2", "space_group": "I-4m2", "property": "Mössbauer parameters", "of": {"nucleus": "193Ir"}, "method": {"name": "r²SCAN", "program": "dft", "known_error": "These runs use's own PAW data, which differ from the ground state's."}, "notes": ["Spin–orbit coupling is left out, which can move the gradients at and beside Ir. In our tests it moved some heavy elements' by next to nothing, and Bi's in Bi₂Se₃ by over half."], "structure": {"cell": {"a": 4.292, "c": 10.423}, "sites": [["Sr", "2a", 0, 0, 0], ["Ru", "2c", 0, 0.5, 0.25], ["Ir", "2d", 0, 0.5, 0.75], ["Ga", "4e", 0, 0, 0.3675]], "relaxed_in": "r²SCAN", "starting_structure": "a calculated one from the Alexandria database"}, "values": {"sites": {"Ir": {"isomer_shift_mm_per_s": -0.12, "quadrupole_splitting_mm_per_s": 3.04, "Vzz_1e21_V_per_m2": 19.7, "asymmetry": 0, "Vzz_axis": "along c"}}}, "ground_state": {"method": "r²SCAN", "program": "dft", "energy_above_hull_meV_per_atom": 64, "magnetic_order": "none"}, "notes_on_the_results": {"notes": ["The parameters are for atoms at rest. Velocities are for the γ ray of 73 keV. The splitting has the sign of eQVzz, for the ground level's tabulated quadrupole moment Q of +751 mb (Stone, IAEA, INDC(NDS)-0833, 2021).", "By Löwdin's projections in the DFT code, Ir's d orbitals hold 8.12 electrons, and dxy + dx²−y² − (dxz + dyz)/2 − dz² is −0.20, with z along the axis of Vzz. These counts move charge from anions to cations, so they compare only between sites with like neighbours, and to about 0.03 electron. A positive imbalance makes Vzz more positive, but uneven p orbitals, which aren't counted, often outweigh it.", "The isomer shift is against Ir metal, from the density at the nucleus by a straight line that is fitted to the measured shifts of 7 sites. So few sites make the known error itself unsure, and five of them are complex ions, which we calculated in salts of our own choice."]}, "run_times": {"this_property": ["r²SCAN single point with electric field gradients (5 atoms, 4,096 k-points): 89 s on 4 vCPUs (Intel Xeon).", "r²SCAN single point with electric field gradients on a coarser k-mesh as a check (5 atoms, 1,944 k-points): 22 s on 4 vCPUs (Intel Xeon).", "r²SCAN single point (5 atoms, 972 k-points): 16 s on 4 vCPUs (Intel Xeon).", "Together these used 8.5 vCPU-minutes."]}}